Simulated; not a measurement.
{"formula": "YbRh6P4", "space_group": "P-6", "property": "electric field gradients and quadrupole couplings", "method": {"name": "r²SCAN", "program": "dft", "known_error": "In our tests on 74 crystals, none a known magnet or with a U, 83 quadrupole couplings lay typically 10% from the measured ones, but small ones can be far off, and in four salts with nearly degenerate d orbitals Fe's Mössbauer splittings were mostly 1.6 to 3 times too large."}, "notes": ["The gradients are for atoms at rest. Vzz is the tensor's principal value of largest size. A site's number counts its element's sites in the structure's order.", "Spin–orbit coupling is left out, which can move the gradients at and beside Yb. In our tests it moved some heavy elements' by next to nothing, and Bi's in Bi₂Se₃ by over half.", "The gradients are those of the magnetic state, whose order, uneven filling of the orbitals or slight distortion can give a site a gradient or an asymmetry that the structure's symmetry forbids. Where it makes a site's atoms differ, the largest is given.", "The remaining notes are on the crystal's structure and ground state.", "r²SCAN binds trivalent Yb too weakly, by about 0.6 eV for each Yb atom beyond its usual error, and divalent YbCl₂ by 0.4, in our tests against measurement. It also puts Yb's filled 4f levels too high, which narrows the gap of a compound of divalent Yb or closes it."], "caution": "Some of these results are doubtful; see the notes after them.", "structure": {"cell": {"a": 6.981, "c": 3.699}, "sites": [["Yb", "1a", 0, 0, 0], ["Rh", "3j", 0.5028, 0.0667, 0], ["Rh", "3k", 0.1811, 0.7836, 0.5], ["P", "1c", "1/3", "2/3", 0], ["P", "3k", 0.3699, 0.1748, 0.5]], "relaxed_in": "r²SCAN", "starting_structure": "a calculated one from the Materials Project"}, "values": {"sites": {"Yb": {"Vzz_1e21_V_per_m2": null}, "Rh1": {"Vzz_1e21_V_per_m2": -1.91, "asymmetry": 0.11}, "Rh2": {"Vzz_1e21_V_per_m2": -3.29, "asymmetry": 0.52}, "P1": {"Vzz_1e21_V_per_m2": -0.79, "asymmetry": 0.0, "Vzz_axis": "along c"}, "P2": {"Vzz_1e21_V_per_m2": 3.53, "asymmetry": 0.81, "Vzz_axis": "at right angles to c"}}}, "ground_state": {"method": "r²SCAN", "program": "dft", "energy_above_hull_meV_per_atom": 35, "magnetic_order": "antiferromagnetic"}, "notes_on_the_results": {"notes": ["In 10²¹ V/m², Vzz comes out as −3.0 (asymmetry 0.00) at Yb. That isn't given as a value, since the f shell may be partly filled, and this calculation can't be relied on for which of its orbitals are filled.", "By Löwdin's projections, P1's p orbital along the axis of Vzz holds 1.18 electrons, and the two across it 1.14 each on average; P2's p orbital along the axis of Vzz holds 1.11 electrons, and the two across it 1.18 each on average. These counts move charge from anions to cations, so they compare only between sites with like neighbours, and to about 0.03 electron. In our tests an imbalance of under 0.2 electron followed the gradient poorly.", "At Rh1 and Rh2, a coarser mesh of k-points may change the gradient by up to a quarter, or by 0.04 × 10²¹ V/m² where it is small.", "Where the asymmetry is near 1, Vzz's sign and axis say little.", "The remaining notes are on the crystal's structure and ground state.", "Learned potentials relaxed some other structures of this formula and put them higher, and DFT didn't calculate them, so one may still be lower.", "DFT often gives a metal weak moments that the real one lacks, so this one's may not be real.", "Spin–orbit coupling takes the ground state's density of states at the Fermi level from 0.79 to 1.23 per eV per atom. So large a change may come from a sharp peak, and is then unreliable.", "Spin–orbit coupling takes the ground state's largest spin moment from 0.31 to 0.20 μB."]}, "run_times": {"this_property": ["r²SCAN single point with electric field gradients, with its SCF unconverged, 2 runs (44 atoms, spin-polarised): 13 min (108 k-points) and 21 min (256 k-points) on 16 vCPUs (AMD EPYC).", "r²SCAN single point with electric field gradients, 2 runs (44 atoms, spin-polarised): 25 min (108 k-points) and 68 min (256 k-points) on 32 vCPUs (Intel Xeon).", "r²SCAN single point, with its SCF unconverged (44 atoms, 196 k-points, spin-polarised): 16 min on 16 vCPUs (AMD EPYC).", "r²SCAN single point (44 atoms, 196 k-points, spin-polarised): 41 min on 32 vCPUs (Intel Xeon).", "Together these used 85 vCPU-hours."]}}